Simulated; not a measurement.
{"formula": "Ba4HfO6", "space_group": "R-3c", "property": "elastic stiffness", "method": {"name": "r²SCAN, from the stresses under strains of about 1% with the atoms relaxed, at 0 K", "program": "dft", "known_error": "In our tests of r²SCAN on semiconductors and insulators without moments, the bulk modulus was typically 6% from the measured one (167 crystals), and the shear modulus 4%, mostly too high (57)."}, "notes": ["The constants are the independent ones, in Voigt's notation, with x along a and y in the plane of a and b.", "The first three moduli are a polycrystal's, as Hill's means of Reuss's and Voigt's bounds, and they give the sound speeds and the Debye temperature. The hydrostatic bulk modulus is a single crystal's, in the limit of zero pressure. The minimum conductivity is Cahill's estimate of what vibrations alone would carry in the same solid fully disordered, at high temperature, and isn't the crystal's.", "An elastically stable crystal can still have unstable vibrations.", "The values leave out spin–orbit coupling.", "The remaining notes are on the crystal's structure and ground state.", "The gap in r²SCAN is typically 20 to 30% too narrow, by our tests."], "structure": {"cell": {"a": 10.391, "c": 12.909}, "sites": [["Ba", "6a", 0, 0, 0.25], ["Ba", "18e", 0.3612, 0, 0.25], ["Hf", "6b", 0, 0, 0], ["O", "36f", 0.0229, 0.1762, 0.4043]], "relaxed_in": "r²SCAN", "starting_structure": "a calculated one from the Alexandria database"}, "values": {"bulk_modulus_GPa": 83.9, "shear_modulus_GPa": 39.5, "young_modulus_GPa": 103, "poisson_ratio": 0.3, "elastically_stable": true, "elastic_constants_GPa": {"C11": 130, "C12": 59.9, "C13": 46.8, "C33": 196, "C44": 34.4, "C14": 0.9}, "density_g_per_cm3": 6.8, "hydrostatic_bulk_modulus_GPa": 83.1, "bulk_modulus_bounds_GPa": [83.1, 84.7], "shear_modulus_bounds_GPa": [38.2, 40.9], "universal_anisotropy_index": 0.37, "bulk_over_shear_modulus": 2.12, "young_moduli_along_x_y_z_GPa": [98.5, 98.5, 173], "linear_compressibilities_along_x_y_z_per_TPa": [4.55, 4.55, 2.93], "longitudinal_sound_speed_km_per_s": 4.48, "transverse_sound_speed_km_per_s": 2.41, "mean_sound_speed_km_per_s": 2.69, "debye_temperature_K": 304, "minimum_lattice_thermal_conductivity_W_per_m_K": 0.75}, "ground_state": {"method": "r²SCAN", "program": "dft", "energy_above_hull_meV_per_atom": 58, "magnetic_order": "none"}, "run_times": {"this_property": ["r²SCAN relaxation in a fixed cell for the elastic constants, 5 runs (22 atoms, 54 k-points): from 12 s (2 steps) to 22 s (4 steps) on 16 vCPUs (AMD EPYC), summing to 94 s."]}}